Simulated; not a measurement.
{"formula": "KGe", "space_group": "I4_1/acd", "property": "Bader charges", "method": {"name": "r²SCAN, with Bader's analysis of the density", "program": "our DFT code", "known_error": "In our tests on over 100 crystals, our DFT code's and VASP's mean charges of an element differed by 0.01 e in the median, and by about 0.3 e at most, in perchlorates, where our DFT code's match a calculation with all the electrons."}, "notes": ["A Bader charge is not an oxidation state: in a salt it's usually smaller, and in an alloy it also counts how the atoms share the space.", "Our own script averages the atoms' charges, and gives any maximum of the density on a bond between two like atoms of a non-metal or metalloid to those atoms.", "The remaining notes are on the crystal's structure and ground state.", "A real form can lie above another if it is made at high pressure or temperature. DFT can also misrank two forms, as r²SCAN puts rutile above anatase, and hcp Co above bcc.", "The gap in r²SCAN is typically 20 to 30% too narrow, by our tests."], "caution": "The crystal's structure or ground state is in some doubt; see the notes after the results.", "structure": {"origin_choice": 2, "cell": {"a": 10.717, "c": 17.425}, "sites": [["K", "16e", 0.1404, 0, 0.25], ["K", "16f", 0.1222, 0.3722, 0.125], ["Ge", "32g", 0.0627, 0.1474, 0.4268]], "relaxed_in": "r²SCAN", "starting_structure": "a calculated one from the Materials Project"}, "values": {"mean_charges_e": {"K": 0.75, "Ge": -0.75}, "mean_basin_volumes_Å3": {"K": 24.3, "Ge": 38.3}}, "ground_state": {"method": "r²SCAN", "program": "our DFT code", "energy_above_hull_meV_per_atom": 10, "magnetic_order": "none"}, "notes_on_the_results": {"notes": ["The remaining notes are on the crystal's structure and ground state.", "The crystal lies 10 meV per atom above another structure of this formula, a measured one (COD 8102917) in space group P-43n."]}, "run_times": {"this_property": ["Our DFT code, r²SCAN single point with Bader charges (32 atoms, 75 k-points): 18 s on 16 vCPUs (AMD EPYC)."]}}